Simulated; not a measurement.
{"formula": "C17H14BrMnN2O4S", "space_group": "P-1", "property": "orbital make-up of the electronic states", "method": {"name": "r²SCAN+rVV10, with Löwdin's projections of the states", "program": "our DFT code", "known_error": "In our tests on 61 crystals, our DFT code and VASP agreed within 0.05 eV on a centre and 1 point on a share nine times in ten, but another choice of orbitals often changes a share by 10 to 60% of itself, and typically moves a centre by 0.1 eV, or by 0.3 for an early metal's d and 0.7 for a metal's p."}, "notes": ["Our DFT code projects the states on free atoms' orbitals, made orthogonal by Löwdin's method, and our own script averages over energy, so counts and shares are approximate.", "A shell's centre is the mean energy of the middle 80% of its filled states, over all its element's atoms, and its marks are the means around their 10% and 90% points. Its count includes its share of the bonds, so a formally empty shell has one too.", "Energies are from the valence-band top, and states are counted down to −12 eV. A shell may have gaps between its marks, so its centre is a mean and needn't be a level. Weight in a distant band can pull a mark far out, and the centre too.", "The shares of the highest filled and the lowest empty state are means over any states that are degenerate with them. Those within 0.3 eV can differ, since a flatter band nearby can outweigh that state.", "The rest of the states lies in shells that aren't named, such as most elements' outer s, or in no orbital, as between the atoms. Most metals' empty p shells aren't projected on, so their neighbours' counts and shares take in part of that weight.", "These states are calculated without spin–orbit coupling, which would split Br 4p."], "caution": "Some of these results are doubtful; see the notes after them.", "structure": {"cell": {"a": 7.406, "b": 7.467, "c": 17.453, "alpha": 86.64, "beta": 80.33, "gamma": 66.85}, "sites": [["N", "2i", 0.0471, 0.0211, 0.3387], ["N", "2i", 0.0718, 0.8313, 0.215], ["H", "2i", 0.0572, 0.4481, 0.7662], ["H", "2i", 0.0033, 0.2922, 0.1376], ["H", "2i", 0.1409, 0.6772, 0.5057], ["H", "2i", 0.1468, 0.1347, 0.5413], ["H", "2i", 0.1594, 0.3352, 0.483], ["H", "2i", 0.1818, 0.9034, 0.9328], ["H", "2i", 0.2356, 0.0455, 0.7787], ["H", "2i", 0.1957, 0.2954, 0.0071], ["H", "2i", 0.3137, 0.5556, 0.9706], ["H", "2i", 0.3499, 0.0198, 0.9364], ["H", "2i", 0.3808, 0.1302, 0.4927], ["H", "2i", 0.4439, 0.7886, 0.6752], ["H", "2i", 0.443, 0.7637, 0.9307], ["H", "2i", 0.4557, 0.6151, 0.5556], ["Mn", "2i", 0.2922, 0.8073, 0.276], ["C", "2i", 0.0402, 0.1204, 0.4013], ["C", "2i", 0.0211, 0.5523, 0.1755], ["C", "2i", 0.058, 0.4065, 0.1222], ["C", "2i", 0.1054, 0.0555, 0.755], ["C", "2i", 0.1267, 0.9431, 0.6874], ["C", "2i", 0.0951, 0.697, 0.1563], ["C", "2i", 0.1398, 0.7491, 0.558], ["C", "2i", 0.1667, 0.4076, 0.0495], ["C", "2i", 0.2003, 0.7023, 0.0817], ["C", "2i", 0.224, 0.1774, 0.4893], ["C", "2i", 0.2348, 0.5552, 0.0287], ["C", "2i", 0.3098, 0.8132, 0.6517], ["C", "2i", 0.3147, 0.7165, 0.5853], ["C", "2i", 0.3161, 0.8926, 0.9542], ["C", "2i", 0.37, 0.9868, 0.2287], ["C", "2i", 0.4668, 0.7673, 0.3409], ["C", "2i", 0.475, 0.6115, 0.2167], ["O", "2i", 0.2167, 0.0826, 0.4215], ["O", "2i", 0.407, 0.5182, 0.8197], ["O", "2i", 0.4117, 0.2666, 0.6206], ["O", "2i", 0.4276, 0.1045, 0.2034], ["S", "2i", 0.2741, 0.8983, 0.0589], ["Br", "2i", 0.1882, 0.5574, 0.3549]], "relaxed_in": "r²SCAN+rVV10", "starting_structure": "a measured one from the Crystallography Open Database"}, "values": {"filled_shells": {"N 2p": {"electrons_per_atom": 3.5, "centre_eV": -5.49, "lower_mark_eV": -10.2, "upper_mark_eV": -2.5}, "H 1s": {"electrons_per_atom": 0.7, "centre_eV": -6.16, "lower_mark_eV": -10.4, "upper_mark_eV": -3.5}, "Mn 3d": {"electrons_per_atom": 5.9, "centre_eV": -1.62, "lower_mark_eV": -5.9, "upper_mark_eV": -0.3}, "C 2p": {"electrons_per_atom": 2.6, "centre_eV": -5.56, "lower_mark_eV": -9.5, "upper_mark_eV": -1.8}, "O 2p": {"electrons_per_atom": 4.3, "centre_eV": -6.09, "lower_mark_eV": -8.9, "upper_mark_eV": -2.5}, "S 3p": {"electrons_per_atom": 3.9, "centre_eV": -2.86, "lower_mark_eV": -6.7, "upper_mark_eV": -0.1}, "Br 4p": {"electrons_per_atom": 5.5, "centre_eV": -1.43, "lower_mark_eV": -2.6, "upper_mark_eV": -0.3}}, "shares_within_0.3_eV_of_the_valence_band_top_percent": {"Mn 3d": 28, "S 3p": 25, "C 2p": 25, "Br 4p": 13, "O 2p": 6, "H 1s": 2, "N 2p": 1, "the rest": 1}, "shares_within_0.3_eV_of_the_conduction_band_bottom_percent": {"C 2p": 58, "N 2p": 30, "Br 4p": 3, "Mn 3d": 2, "O 2p": 1, "S 3p": 1, "the rest": 4}, "shares_of_the_highest_filled_state_percent": {"S 3p": 53, "C 2p": 39, "H 1s": 3, "Mn 3d": 2, "Br 4p": 1, "N 2p": 1, "the rest": 2}, "shares_of_the_lowest_empty_state_percent": {"C 2p": 57, "N 2p": 31, "Mn 3d": 3, "Br 4p": 3, "O 2p": 2, "S 3p": 1, "the rest": 4}}, "ground_state": {"method": "r²SCAN+rVV10", "program": "our DFT code", "energy_above_hull_meV_per_atom": 274, "magnetic_order": "none"}, "notes_on_the_results": {"notes": ["What a shell has below the lowest energy that is counted, as in the 2s bands of N, O and F, is left out, so its count can be short. That limit may run through a band here, so the marks and centres of N 2p and H 1s may depend on it.", "The remaining notes are on the crystal's structure and ground state.", "Its volume ends 5% smaller than in the measured structure from which it began. The calculation leaves out thermal and zero-point expansion.", "In our tests on crystals of molecules, so narrow a gap in r²SCAN+rVV10 was typically 25 to 40% narrower than HSE06's."]}, "run_times": {"this_property": ["Our DFT code, r²SCAN+rVV10 single point with density of states (80 atoms, 48 k-points, 288-point k-mesh for the density of states): 8.7 min on 16 vCPUs (Intel Xeon)."]}}